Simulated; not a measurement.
{"formula": "PbNiOsO6", "space_group": "P312", "property": "relaxed structure and formation energy", "method": {"name": "r²SCAN+U (U = 2.4 eV on Ni)", "program": "dft", "known_error": "On oxides and halides with a U in our tests, it missed measured formation enthalpies by 0.03 eV per atom and volumes by 1% on average. Its competing phases and elements may have used any of our builds. Put on one zero, their energies agreed within 0.13 meV per atom in nine of ten, but about one magnetic run in fifty ended in another state."}, "notes": ["A learned potential took the relaxation's first steps, and DFT finished it. No distortion of lower symmetry was looked for, except any that an order of spins or orbitals brings, so the crystal may be unstable against one.", "The values with spin–orbit coupling rest on a further run, with no atom moved and the spins started along c. All the others leave it out. In our tests on four compounds of Pb, formation energies lay 0.12 eV per atom below measured enthalpies on average without the coupling, and 0.03 below with it.", "The hull is built from a list of measured and predicted phases of these elements, in the same method. Most of those were relaxed by a learned potential and then loosely by DFT, which in a few left the potential's cell as it was.", "The energies of the metals with a U, and of O₂, F₂ and Cl₂, each have a shift that is fitted to measured formation enthalpies.", "The states at the Fermi level are averaged over about 0.1 eV.", "The formation energy is relative to fcc Pb, Ni's fitted energy, hcp Os and O₂'s fitted energy.", "Our list of phases has no other structure of this formula, so none was compared.", "r²SCAN+U can choose the wrong magnetic order, or give one to a crystal that really has none."], "caution": "Some of these results are doubtful; see the notes after them.", "values": {"formation_energy_eV_per_atom": -1.175, "energy_above_hull_meV_per_atom": 34, "band_gap_eV": 0.0, "states_at_fermi_level_per_eV_per_atom": 0.08, "unenhanced_sommerfeld_coefficient_mJ_per_K2_per_mol_of_atoms": 0.18, "density_g_per_cm3": 7.8, "volume_Å3_per_atom": 13.07, "magnetic_order": "ferromagnetic", "kind_of_order_is_decided_in_this_method": false, "net_moment_μB_per_formula_unit": 2.01, "formation_energy_with_spin_orbit_eV_per_atom": -1.137, "band_gap_with_spin_orbit_eV": 0.0, "states_at_fermi_level_with_spin_orbit_per_eV_per_atom": 0.11, "dimensions_of_bonding": 3, "is_polar": false, "nearest_neighbours_Å": {"Os–O": 1.86, "Ni–O": 2.02, "Pb–O": 2.46}, "neighbours": {"Pb": "6 O at 2.46 Å [PbO₆ octahedron, angles 88 to 94°]", "Ni": "6 O at 2.02 Å [NiO₆ octahedron, angles 75 to 97°]", "Os": "6 O at 1.86 Å [OsO₆ octahedron, angles 82 to 97°]", "O": "1 Os at 1.86 Å, 1 Ni at 2.02 Å (Os–O–Ni 102°) and 1 Pb at 2.46 Å"}, "shortest_distances_of_other_pairs_Å": {"Ni–Os": 3.01, "Pb–Ni": 3.91, "Pb–Os": 3.91}, "lowest_mixture_of_other_formulas": [{"formula": "OsO4", "space_group": "C2/c", "share_of_atoms": 0.417, "formation_energy_eV_per_atom": -1.141, "structure_is_from": "the Materials Project"}, {"formula": "NiO", "space_group": "Fm-3m", "share_of_atoms": 0.222, "formation_energy_eV_per_atom": -1.234, "structure_is_from": "the Materials Project"}, {"formula": "Pb3O4", "space_group": "P4_2/mbc", "share_of_atoms": 0.194, "formation_energy_eV_per_atom": -1.251, "structure_is_from": "the Materials Project"}, {"formula": "PbOsO4", "space_group": "P2_1/c", "share_of_atoms": 0.167, "formation_energy_eV_per_atom": -1.296, "structure_is_by_analogy": true}], "energy_above_that_mixture_meV_per_atom": 34}, "structure": {"cell": {"a": 5.206, "c": 5.011}, "sites": [["Pb", "1a", 0, 0, 0], ["Ni", "1d", "1/3", "2/3", 0.5], ["Os", "1f", "2/3", "1/3", 0.5], ["O", "6l", 0.3931, 0.0222, 0.7109]], "relaxed_in": "r²SCAN+U (U = 2.4 eV on Ni)", "before_relaxation": {"source": "a calculated one from the Alexandria database", "space_group": "P312", "cell": {"a": 5.274, "c": 5.072}, "sites": [["Pb", "1a", 0, 0, 0], ["Ni", "1d", "1/3", "2/3", 0.5], ["Os", "1f", "2/3", "1/3", 0.5], ["O", "6l", 0.3919, 0.0229, 0.711]]}}, "notes_on_the_results": {"notes": ["Another state ties with parallel spins, which are shown by convention.", "Through its 6 O, Pb shares corners with 6 Ni and 6 Os. Through its 6 O, Ni shares edges with 3 Os, and corners with 6 Pb. Through its 6 O, Os shares edges with 3 Ni, and corners with 6 Pb.", "The magnetic order is undecided, since the lowest states are too close to rank with confidence.", "Occupations of the d shells' natural orbitals, out of 1 for each spin, with U = 2.4 eV on Ni: Ni, majority 0.99 × 3, 0.98 × 2 and minority 0.99, 0.98 × 2, 0.17 × 2.", "The electrons with a U may settle in several states, and this is the lowest that a search found in this cell.", "It has no gap, as the valence and conduction bands overlap, by at least 0.25 eV.", "With spin–orbit coupling it has no gap, as the valence and conduction bands, of both spins together, overlap by at least 0.26 eV. Without it there is none, as they overlap by at least 0.25 eV. The two overlaps come from different k-points, so a change in them needn't all be the coupling's.", "The crystal comes out as a metal with its U, which suits insulators: a U favours moments, and an order of charges or orbitals that would open a gap can be missed."]}, "run_times": {"relaxation_and_ground_state": ["The learned potential PET-OMat, first guess at the structure, which DFT may not use (9 atoms): 9 s on 4 vCPUs (AMD EPYC).", "r²SCAN+U single point, 11 runs (9 atoms): from 7 s (4×4×4 k-mesh, spin-polarised, light settings) to 34 s (384 k-points, spin-polarised, light settings) on 4 vCPUs (Intel Xeon), summing to 3.9 min.", "r²SCAN+U single point, 11 runs (spin-polarised): from 11 s (18 atoms, 150 k-points, light settings) to 5.8 min (36 atoms, 384 k-points) on 16 vCPUs, summing to 11 min.", "r²SCAN+U search for the lowest filling of the orbitals, 2 runs (9 atoms, 3×3×3 k-mesh, spin-polarised, light settings): 8 to 24 s each on 4 vCPUs (Intel Xeon).", "r²SCAN+U relaxation, 2 runs (9 atoms, 392 k-points, 7 steps): 26 s (spin-polarised) and 37 s on 16 vCPUs (Intel Xeon).", "r²SCAN+U single point with band energies, 3 runs (9 atoms, 1,536 k-points, spin-polarised): from 33 s (bands at 9 k-points) to 96 s (bands at 781 k-points) on 16 vCPUs (Intel Xeon), summing to 3.0 min.", "r²SCAN+U single point with density of states (9 atoms, 6×6×6 k-mesh, 12×12×12 k-mesh for the density of states, spin-polarised): 14 s on 16 vCPUs (Intel Xeon).", "r²SCAN+U+SOC single point with density of states (9 atoms, 6×6×6 k-mesh, 12×12×12 k-mesh for the density of states): 39 s on 16 vCPUs (Intel Xeon).", "r²SCAN+U+SOC single point with band energies (9 atoms, 6×6×6 k-mesh, bands at 13 k-points): 22 s on 16 vCPUs (Intel Xeon).", "Together these used 4.7 vCPU-hours."]}}